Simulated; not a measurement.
{"formula": "Mg2SnO4", "space_group": "Pbam", "property": "refractive index and optical absorption", "method": {"name": "r²SCAN by independent particles, moved to HSE06's gap, without excitons, local fields, phonons or spin–orbit coupling", "program": "dft", "known_error": "In our tests on 54 crystals with direct gaps over 1.2 eV, it missed the refractive index measured below the gap by 3% on average, while Abbe numbers were about a quarter too high, and absorption near the edge was often only half the measured."}, "notes": ["The remaining notes are on the crystal's structure and ground state.", "The gap in r²SCAN is typically 20 to 30% too narrow, by our tests."], "caution": "The crystal's structure or ground state is in some doubt; see the notes after the results.", "values": {"refractive_index_at_long_wavelengths": 1.78, "electronic_permittivity": 3.17, "refractive_index_at_589_nm": 1.8, "refractive_index_at_589_nm_by_polarisation": {"along a": 1.77, "along b": 1.82, "along c": 1.82}, "birefringence_at_long_wavelengths": 0.042, "birefringence_at_589_nm": 0.047, "abbe_number": 47, "onset_of_direct_absorption_at_1_per_μm_eV": 5.05, "onset_above_band_gap_eV": 0.36, "onset_of_direct_absorption_at_10_per_μm_eV": 5.68, "direct_absorption_at_589_nm_per_μm": 0, "efficiency_of_an_ideal_solar_cell_0.5_μm_thick_by_direct_absorption_percent": 0.0}, "structure": {"cell": {"a": 5.149, "b": 9.828, "c": 3.069}, "sites": [["Mg", "4g", 0.0191, 0.288, 0], ["Sn", "2b", 0, 0, 0.5], ["O", "4g", 0.2097, 0.0886, 0], ["O", "4h", 0.2196, 0.8243, 0.5]], "relaxed_in": "r²SCAN", "starting_structure": "a calculated one from the Alexandria database"}, "ground_state": {"method": "r²SCAN", "program": "dft", "energy_above_hull_meV_per_atom": 43, "magnetic_order": "none"}, "notes_on_the_results": {"notes": ["Every transition is moved up by 1.01 eV, which makes the least direct gap 4.75 eV, as in HSE06. The band gap in HSE06 is 4.70 eV, and without phonons nothing is absorbed between the two.", "The transition across r²SCAN's least direct gap, at Γ, is forbidden or nearly so: its Kane energy 2|p|²/m is under 0.01 eV. The first transition at that point whose mean Kane energy is 1 eV or more lies 0.28 eV higher.", "Direct absorption that is under 1 per μm, but can still matter in a thick piece, begins at the least direct gap of 4.75 eV.", "Some polarisation reaches 1 per μm at 5.02 eV, and at 5.30 eV all of them do, a spread of 0.28 eV. By axis, it is first reached at 5.30 eV along a, 5.02 eV along b and 5.22 eV along c.", "Up to 12 eV, the mean ε₂, smoothed, has peaks of 2.7 at 9.0 eV and 3.7 at 10.7 eV.", "The onsets share the error of HSE06's gap. In our tests on crystals other than halides to which it gave 4 to 6 eV, HSE06 missed 14 measured band gaps by 0.4 eV on average, nearly always too narrow, and 28 edges of absorption by as much, either way.", "The remaining notes are on the crystal's structure and ground state.", "The crystal lies 43 meV per atom above another structure of this formula, one from Alexandria in space group P4_122."]}, "run_times": {"this_property": ["HSE06 single point with band energies (14 atoms, 30 k-points, bands at 5 k-points): 12 s on 16 vCPUs (AMD EPYC).", "r²SCAN single point with independent-particle optics, 2 runs (14 atoms, 112 k-points): 13 s (1 k-point for the optics, 23 empty bands) and 3.4 min (37 empty bands) on 4 vCPUs (AMD EPYC).", "Together these used 18 vCPU-minutes."]}}